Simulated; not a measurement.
{"formula": "Si3N4", "crystal": "β-Si3N4", "space_group": "P6_3/m", "property": "how much a point defect lowers the lattice thermal conductivity", "of": {"defect": "B on Si's site", "site": "6h (0.1754, 0.406, 0.25)", "charge": -1, "unpaired_electrons": 0, "guest's_distance_from_that_site_in_r²SCAN_Å": 0.02, "masses_amu": {"B": 10.8, "Si": 28.1}, "1e20_per_cm3_as_percent_of_the_atoms": 0.1}, "series": ["Defects on Si's site in β-Si3N4, at a charge of −1, as scatterers of heat", "B on Si's site in β-Si3N4, at each charge, as a scatterer of heat", "B on Si's site in different crystals, at a charge of −1, as a scatterer of heat"], "method": {"programs": "VASP 6.6.1 for the forces, phono3py 4.13 for three-phonon scattering and the Boltzmann equation, FourPhonon 1.3 for four-phonon scattering, and our own scripts for the sum over the three lowest branches, isotope scattering (by Tamura's formula), relaxations, force constants and T-matrix", "steps": ["The defect's spin and starting structure were taken from a separate search of ours in VASP, among several structures. By that search's energies in r²SCAN, set against HSE06's band edges, this is its stable charge for Fermi levels from 1.03 to 5.77 eV above the valence-band top, in a gap of 5.77 eV.", "It was relaxed in r²SCAN in supercells of 84 and 210 sites, and from r²SCAN's structure in HSE06 and in PBEsol in 84, each at that method's own lattice constants, in a uniform background charge. Its distances and stretching constants are given for the large supercell in r²SCAN, and for the small one in the other two.", "In each of those, force constants were calculated for the guest and its first neighbours, and for any far-moved or spin-bearing atoms and their neighbours, by moves of ±0.02 Å, with symmetry used for equivalent atoms. In r²SCAN's small supercell that was done for the nearest 17 atoms, out to about the second neighbours, and every method takes the outer ones' part from there. HSE06 and PBEsol take the change from the small supercell to the large one from r²SCAN. Further out, to about 9 Å, the change in the force constants comes from the defect's strain and the pure crystal's third-order constants.", "Each phonon's rate of scattering is the T-matrix's, which holds to all orders for one defect in an endless crystal (after Mingo and others, 2010). It's averaged over the defect's orientations, multiplied by the concentration, and added to the phonon's other rates. A rate that is given for a frequency is a weighted mean over the phonons within about 12% of it, each scaled to it as the fourth power (or within about 20% and as the square, for the pure crystal's). So near a sharp resonance it can be far from the rate at that very frequency. Mass and bonds interfere, so their separate parts don't add up to the whole. A resonance here is a frequency at which one scattering channel's phase shift rises through an odd multiple of π/2, where that channel scatters as strongly as it can. It may be sharp or very broad, and is counted only if the shift goes on by at least 0.1π before it falls back. The shifts are found with the crystal's spectrum smoothed over about 0.2% of its highest frequency, so a resonance that needs a sharper feature of that spectrum, such as a flat band's edge, isn't counted. In 200 tests on coarser grids of frequencies and wavevectors, 96% gave the same result within 3%. In the others the lowest resonance moved by up to 60%, or was found on only one grid.", "The pure crystal was relaxed in each method, at 0 K and with no thermal expansion. HSE06's was relaxed in r²SCAN with the hybrid's change in the forces and stress added, as found in a supercell of 84 atoms.", "Its harmonic force constants come from moving each atom by ±0.02 Å, in r²SCAN in a supercell of 210 atoms. HSE06's and PBEsol's are those, plus the method's own difference from r²SCAN in 84 atoms. Each supercell has one k-point, away from Γ, and a cutoff of 420 eV. The dipoles' long-range part has VASP's Born charges in PBEsol, and the electronic permittivity in r²SCAN from our DFT code. It's multiplied by 1.01 in HSE06 and 0.93 in PBEsol, as fitted to their distant force constants.", "Its third- and fourth-order constants were fitted to the forces in small, randomly shaken supercells, in r²SCAN and in PBEsol. HSE06 has no fit of its own. It takes r²SCAN's, with the third order multiplied by 1.01, the ratio of the two methods' cubic forces in one shaken supercell.", "The conductivity is the lattice's alone, with three-phonon, four-phonon and natural isotope scattering, and is a mean over directions unless one is named. Relaxation times were summed over a mesh of 1,701 wavevectors, except in the three lowest branches, which our own script summed over 6,000 distinct ones that crowd towards Γ. There the three- and four-phonon rates are interpolated, with the three-phonon ones near Γ calculated on meshes two and four times as fine. For longer waves than were calculated, both are taken to fall as the square of the frequency. What the full solution of the Boltzmann equation adds to the relaxation times' result was taken from a mesh of 275 wavevectors, and the tunnelling between branches was added."], "known_error": "This method missed our pass mark against measurements at 300 K. For 11 impurities that give few free carriers, r²SCAN's added thermal resistivity is typically off by a factor of 1.6, either way, where the mark was 1.5. The worst three are off by 2.5 to 3, and the conductivity itself typically by 22%. Of 21 pairs of their samples that differ clearly, 15 are in the right order. A twelfth impurity gave no result. It's much worse for dopants that give free carriers. For five in Si, 3C-SiC and GaN, the measured added resistivity is typically four times r²SCAN's, and can be far more, probably because the carriers' own scattering is left out. So these values aren't those of a crystal with that many free carriers. The change in the force constants is cut off beyond the nearest atoms, in every method alike. Against r²SCAN's own forces for a frozen sound wave, on ten dopants, that put the bonds' part of the scattering off by about 10% in the middle of the acoustic band, and by a typical factor of 1.5 (2.7 at worst) at the lowest frequencies tested, either way. Against published calculations of 12 defects, r²SCAN's added resistivity is within 40% for nine. For three shallow dopants it's about two to four times smaller than theirs, which we haven't explained."}, "results": {"r²SCAN": {"mean_conductivity_at_300_K_without_free_carriers_W_per_m_K": {"pure": 208, "1e17 per cm³": 208, "1e18 per cm³": 208, "1e19 per cm³": 203, "1e20 per cm³": 174, "1e21 per cm³": 101}, "defects_per_cm3_that_lower_it_by": {"a tenth": 5.1e+19, "half": 9e+20}, "with_1e20_defects_per_cm3": {"fall_at_300_K_percent": 17, "added_thermal_resistivity_at_300_K_m_K_per_kW": 0.95, "conductivity_at_300_K_with_part_of_the_scattering_W_per_m_K": {"the change of mass alone": 185, "the change of the bonds alone": 179}, "other_conductivities_W_per_m_K": {"across c, at 300 K": {"pure": 143, "with_defects": 125}, "along c, at 300 K": {"pure": 337, "with_defects": 271}, "at 200 K": {"pure": 395, "with_defects": 298}, "at 400 K": {"pure": 137, "with_defects": 121}, "at 600 K": {"pure": 80.8, "with_defects": 74.6}, "with boundaries that limit free paths to 20 nm, at 300 K": {"pure": 25.1, "with_defects": 22.4}, "with boundaries that limit free paths to 100 nm, at 300 K": {"pure": 66.8, "with_defects": 55.2}, "with boundaries that limit free paths to 1000 nm, at 300 K": {"pure": 143, "with_defects": 115}}, "below_which_half_of_the_heat_is_carried_by_relaxation_times_at_300_K": {"frequency_THz": {"pure": 5.0}, "free_path_nm": {"pure": 260}}, "mean_scattering_rates_of_phonons_at_300_K_per_ns": {"2 THz": {"by_the_defects": 0.088, "by_their_mass_alone": 0.047, "by_their_bonds_alone": 0.041, "in_the_pure_crystal": 5.8}, "3 THz": {"by_the_defects": 0.69, "by_their_mass_alone": 0.3, "by_their_bonds_alone": 0.38, "in_the_pure_crystal": 13}, "4 THz": {"by_the_defects": 1.5, "by_their_mass_alone": 0.72, "by_their_bonds_alone": 0.67, "in_the_pure_crystal": 17}, "6 THz": {"by_the_defects": 6.3, "by_their_mass_alone": 3.8, "by_their_bonds_alone": 4.2, "in_the_pure_crystal": 37}, "8 THz": {"by_the_defects": 24, "by_their_mass_alone": 13, "by_their_bonds_alone": 19, "in_the_pure_crystal": 52}, "12 THz": {"by_the_defects": 49, "by_their_mass_alone": 22, "by_their_bonds_alone": 43, "in_the_pure_crystal": 86}}}, "lowest_resonance": "none up to 14 THz, below which over 90% of the pure crystal's heat is carried", "the_guest's_neighbours": [{"to": "1 N", "distance_Å": 1.6, "stretching_constant_eV_per_Å2": 4.5}, {"to": "1 N", "distance_Å": 1.62, "stretching_constant_eV_per_Å2": 3.8}, {"to": "2 N", "distance_Å": 1.63, "stretching_constant_eV_per_Å2": 3.3}], "Si's_neighbours_in_the_pure_crystal": [{"to": "4 N", "distance_Å": 1.73, "stretching_constant_eV_per_Å2": 15.8}], "principal_stiffnesses_against_moving_that_atom_alone_eV_per_Å2": {"B": [18.9, 20.3, 21.1], "Si in the pure crystal": [33.6, 36.5, 38.8]}}, "HSE06": {"mean_conductivity_at_300_K_without_free_carriers_W_per_m_K": {"pure": 207, "1e17 per cm³": 207, "1e18 per cm³": 207, "1e19 per cm³": 202, "1e20 per cm³": 172, "1e21 per cm³": 98.5}, "defects_per_cm3_that_lower_it_by": {"a tenth": 4.9e+19, "half": 8.6e+20}, "with_1e20_defects_per_cm3": {"fall_at_300_K_percent": 17, "added_thermal_resistivity_at_300_K_m_K_per_kW": 1.0, "conductivity_at_300_K_with_part_of_the_scattering_W_per_m_K": {"the change of mass alone": 184, "the change of the bonds alone": 179}, "other_conductivities_W_per_m_K": {"across c, at 300 K": {"pure": 143, "with_defects": 124}, "along c, at 300 K": {"pure": 336, "with_defects": 267}, "at 200 K": {"pure": 391, "with_defects": 292}, "at 400 K": {"pure": 137, "with_defects": 120}, "at 600 K": {"pure": 81.0, "with_defects": 74.6}, "with boundaries that limit free paths to 20 nm, at 300 K": {"pure": 25.3, "with_defects": 22.5}, "with boundaries that limit free paths to 100 nm, at 300 K": {"pure": 67.2, "with_defects": 55.2}, "with boundaries that limit free paths to 1000 nm, at 300 K": {"pure": 143, "with_defects": 114}}, "below_which_half_of_the_heat_is_carried_by_relaxation_times_at_300_K": {"frequency_THz": {"pure": 5.0}, "free_path_nm": {"pure": 260}}, "mean_scattering_rates_of_phonons_at_300_K_per_ns": {"2 THz": {"by_the_defects": 0.092, "by_their_mass_alone": 0.046, "by_their_bonds_alone": 0.045, "in_the_pure_crystal": 6.0}, "3 THz": {"by_the_defects": 0.76, "by_their_mass_alone": 0.3, "by_their_bonds_alone": 0.42, "in_the_pure_crystal": 13}, "4 THz": {"by_the_defects": 1.6, "by_their_mass_alone": 0.72, "by_their_bonds_alone": 0.73, "in_the_pure_crystal": 17}, "6 THz": {"by_the_defects": 6.8, "by_their_mass_alone": 3.8, "by_their_bonds_alone": 4.2, "in_the_pure_crystal": 37}, "8 THz": {"by_the_defects": 25, "by_their_mass_alone": 13, "by_their_bonds_alone": 18, "in_the_pure_crystal": 53}, "12 THz": {"by_the_defects": 51, "by_their_mass_alone": 22, "by_their_bonds_alone": 40, "in_the_pure_crystal": 86}}}, "lowest_resonance": "none up to 14 THz, below which over 90% of the pure crystal's heat is carried", "the_guest's_neighbours": [{"to": "1 N", "distance_Å": 1.6, "stretching_constant_eV_per_Å2": 4.9}, {"to": "1 N", "distance_Å": 1.62, "stretching_constant_eV_per_Å2": 4.4}, {"to": "2 N", "distance_Å": 1.62, "stretching_constant_eV_per_Å2": 3.8}], "Si's_neighbours_in_the_pure_crystal": [{"to": "4 N", "distance_Å": 1.73, "stretching_constant_eV_per_Å2": 16.1}], "principal_stiffnesses_against_moving_that_atom_alone_eV_per_Å2": {"B": [20.0, 21.5, 22.3], "Si in the pure crystal": [33.9, 37.0, 39.3]}}, "PBEsol": {"mean_conductivity_at_300_K_without_free_carriers_W_per_m_K": {"pure": 165, "1e17 per cm³": 165, "1e18 per cm³": 164, "1e19 per cm³": 161, "1e20 per cm³": 139, "1e21 per cm³": 81.0}, "defects_per_cm3_that_lower_it_by": {"a tenth": 5.4e+19, "half": 9.5e+20}, "with_1e20_defects_per_cm3": {"fall_at_300_K_percent": 16, "added_thermal_resistivity_at_300_K_m_K_per_kW": 1.1, "conductivity_at_300_K_with_part_of_the_scattering_W_per_m_K": {"the change of mass alone": 149, "the change of the bonds alone": 145}, "other_conductivities_W_per_m_K": {"across c, at 300 K": {"pure": 113, "with_defects": 99.5}, "along c, at 300 K": {"pure": 267, "with_defects": 217}, "at 200 K": {"pure": 306, "with_defects": 232}, "at 400 K": {"pure": 110, "with_defects": 97.3}, "at 600 K": {"pure": 65.5, "with_defects": 60.8}, "with boundaries that limit free paths to 20 nm, at 300 K": {"pure": 23.3, "with_defects": 20.8}, "with boundaries that limit free paths to 100 nm, at 300 K": {"pure": 59.0, "with_defects": 49.1}, "with boundaries that limit free paths to 1000 nm, at 300 K": {"pure": 118, "with_defects": 96.6}}, "below_which_half_of_the_heat_is_carried_by_relaxation_times_at_300_K": {"frequency_THz": {"pure": 4.9}, "free_path_nm": {"pure": 210}}, "mean_scattering_rates_of_phonons_at_300_K_per_ns": {"2 THz": {"by_the_defects": 0.12, "by_their_mass_alone": 0.056, "by_their_bonds_alone": 0.063, "in_the_pure_crystal": 7.8}, "3 THz": {"by_the_defects": 0.87, "by_their_mass_alone": 0.34, "by_their_bonds_alone": 0.5, "in_the_pure_crystal": 17}, "4 THz": {"by_the_defects": 1.7, "by_their_mass_alone": 0.77, "by_their_bonds_alone": 0.78, "in_the_pure_crystal": 21}, "6 THz": {"by_the_defects": 8.6, "by_their_mass_alone": 4.6, "by_their_bonds_alone": 5.1, "in_the_pure_crystal": 45}, "8 THz": {"by_the_defects": 34, "by_their_mass_alone": 16, "by_their_bonds_alone": 22, "in_the_pure_crystal": 66}, "12 THz": {"by_the_defects": 60, "by_their_mass_alone": 25, "by_their_bonds_alone": 45, "in_the_pure_crystal": 110}}}, "lowest_resonance": "none up to 13 THz, below which over 90% of the pure crystal's heat is carried", "the_guest's_neighbours": [{"to": "1 N", "distance_Å": 1.6, "stretching_constant_eV_per_Å2": 5.2}, {"to": "1 N", "distance_Å": 1.62, "stretching_constant_eV_per_Å2": 4.6}, {"to": "2 N", "distance_Å": 1.62, "stretching_constant_eV_per_Å2": 4.2}], "Si's_neighbours_in_the_pure_crystal": [{"to": "4 N", "distance_Å": 1.74, "stretching_constant_eV_per_Å2": 15.6}], "principal_stiffnesses_against_moving_that_atom_alone_eV_per_Å2": {"B": [19.2, 20.5, 21.5], "Si in the pure crystal": [31.8, 35.1, 37.2]}}}, "agreement": "At 300 K, 1e20 of these defects per cm³ lower the mean conductivity by 17% in r²SCAN, 17% in HSE06 and 16% in PBEsol. So the methods roughly agree on the added resistivity, whose largest value is 1.21 times the smallest. Beside that of the Si that it replaces, the guest's mean stiffness is 45% lower in r²SCAN, 42% lower in HSE06 and 41% lower in PBEsol. In every method the changes of mass and of the bonds scatter about equally. None of them has a resonance in the range that was searched.", "structure": {"host": {"cell_in_Å": {"r²SCAN": {"a": 7.605, "c": 2.906}, "HSE06": {"a": 7.598, "c": 2.902}, "PBEsol": {"a": 7.626, "c": 2.911}}, "sites_in_r²SCAN": [["Si", "6h", 0.1754, 0.406, 0.25], ["N", "2c", 0.3333, 0.6667, 0.25], ["N", "6h", 0.3303, 0.299, 0.25]], "starting_structure": "a measured one from the Crystallography Open Database"}, "the_guest's_place_in_r²SCAN_as_fractions_of_the_cell": [0.179, 0.406, 0.25], "nearby_atoms_in_r²SCAN_in_Å_from_the_guest_with_x_along_a_and_y_in_the_plane_of_a_and_b": [["B", 0.0, 0.0, 0.0], ["N", 0.17, 1.6, 0.0], ["N", 1.48, -0.66, 0.0], ["N", -0.77, -0.47, 1.35], ["N", -0.77, -0.47, -1.35], ["Si", -0.02, 0.0, -2.83], ["Si", -0.02, 0.0, 2.83], ["Si", 1.73, 2.31, 0.0], ["Si", -1.16, 2.68, 0.0], ["Si", 2.34, -1.13, 1.42], ["Si", 2.34, -1.13, -1.42], ["Si", -2.16, -1.48, 1.42], ["Si", -2.16, -1.48, -1.42], ["N", -2.62, 1.76, 0.0], ["N", -2.2, -2.47, 0.0], ["N", 1.56, -0.7, -2.9], ["N", 1.56, -0.7, 2.9]]}, "notes": {"on all the methods": ["These values are for this defect alone, spread at random, with no clusters or precipitates. The higher concentrations may be far more than the crystal can dissolve.", "A charged defect comes with free carriers or with other defects that balance its charge, and their own scattering is left out, as is any heat that carriers conduct. For a shallow dopant, the free carriers can scatter more than the dopant does.", "The charge's pull on the ions is included only within the supercell. In 16 tests in r²SCAN, carrying it on to 11 Å by Coulomb's law typically raised the added resistivity by about 10% (from −4 to +21%), so it's probably a little low here, unless other charges screen that pull. The rates at the lowest frequencies typically rose by half, and at most nearly threefold, while some others fell. In 56 more tests it moved the lowest resonance by over 10% in about a tenth, and at most by a factor of two.", "Spin–orbit coupling is left out.", "In r²SCAN, the added resistivity at 1e20 per cm³ changes by 0.76% without the finest mesh of wavevectors, by relaxation times, and by 7.3% if the second neighbours' own force constants come from the strain alone.", "Our conductivity of pure β-Si3N4 is about twice the measured one in r²SCAN and HSE06, and 1.5 times in PBEsol. Li and others (1999) found 69 W/(m K) across c and 180 along it, in single grains of a ceramic, and Tatsumi, Togo and Tanaka (arXiv:1612.08480), who quote that, calculated nearly the same. We haven't explained the gap, though fresh force constants in PBEsol gave our own value again within 5%. So our conductivities, and the shares by which defects lower them, may be much too high.", "The pure crystal's own force constants and scattering rates were calculated once beforehand, in 600 core-hours, which the runs below leave out.", "VASP prints its BRMIX warning once in a charged cell's first, rough run, since that starts from neutral atoms' density. That one is harmless."]}, "run_times": ["r²SCAN relaxation in VASP (84 atoms): 353 s on 16 vCPUs (AMD EPYC).", "r²SCAN force constants in VASP, 2 runs (84 atoms): 1,145 to 1,189 s each on 16 vCPUs (AMD EPYC, Intel Xeon).", "the change in the force constants, and the supercell's stability, 4 runs: 2 s each on 4 vCPUs (AMD EPYC, Intel Xeon).", "r²SCAN relaxation in VASP (210 atoms): 809 s on 32 vCPUs (AMD EPYC).", "r²SCAN force constants in VASP, 4 runs (210 atoms): 755 to 1,231 s each on 32 vCPUs (AMD EPYC, Intel Xeon).", "the T-matrix, and the Boltzmann equation in phono3py, 3 runs: 152 to 155 s each on 16 vCPUs (AMD EPYC).", "the scattering's phase shifts, for any resonances, 3 runs: 67 to 102 s each on 16 vCPUs (AMD EPYC).", "HSE06 relaxation in VASP (84 atoms): 525 s on 16 vCPUs (AMD EPYC).", "HSE06 force constants in VASP, 2 runs (84 atoms): 1,496 to 1,628 s each on 16 vCPUs (AMD EPYC).", "PBEsol relaxation in VASP (84 atoms): 160 s on 16 vCPUs (Intel Xeon).", "PBEsol force constants in VASP (84 atoms): 788 s on 16 vCPUs (AMD EPYC)."]}